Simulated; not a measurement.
{"formula": "Ca2ZrO4", "space_group": "Pbam", "property": "lattice thermal conductivity", "of": {"temperature_K": 600}, "method": {"name": "the phonons' Boltzmann equation with three-phonon, four-phonon and isotope scattering, and wave-like tunnelling between branches, on forces from r²SCAN", "program": "The DFT code, phono3py 4.13 and FourPhonon 1.3, with our own scripts for the force constants", "known_error": "In our test of r²SCAN near 300 K on 7 crystals with such strongly damped phonons, it was typically a factor of 1.4 from the measured value, and mostly too low."}, "notes": ["The crystal is taken as perfectly ordered, and any mixing of its elements on one kind of site, as in a solid solution, would usually lower the conductivity, and greatly if their masses differ widely.", "The conductivity is a mean over directions, for the perfect lattice as it is at 0 K, whether or not that survives to this temperature.", "The force constants were fitted to the forces in 100 randomly displaced supercells, with Born charges found by perturbation theory with r²SCAN.", "The strongest bonds set the cubic forces' share, which says little of a loosely held atom.", "The carriers' medians are weighted by the heat that each mode carries, and that of the free path needn't be the product of the other two. These medians follow whichever modes still carry the heat, so more scattering can raise them.", "Branches are counted from the lowest at each wavevector.", "The phonons' mesh has 585 wavevectors, and a listed mode's share of the heat is that of all its equivalent wavevectors together. The modes nearest Γ also stand for the longer waves that the mesh misses, so their shares, and those of the lowest frequencies, depend on the mesh.", "Tunnelling between branches is in the conductivity, and is left out of the shares of the heat and of the medians. Tunnelling isn't calculated again for any figure in grains, with one isotope or without four-phonon scattering.", "The grains' walls are taken to scatter every phonon.", "Wavevectors q are in the reciprocal axes of the conventional cell.", "The remaining notes are on the crystal's structure and ground state.", "The gap in r²SCAN is typically 20 to 30% too narrow, by our tests."], "caution": "Some of these results are doubtful; see the notes after them.", "structure": {"cell": {"a": 5.716, "b": 9.854, "c": 3.289}, "sites": [["Ca", "4g", 0.0667, 0.3197, 0], ["Zr", "2b", 0, 0, 0.5], ["O", "4g", 0.2293, 0.0439, 0], ["O", "4h", 0.1389, 0.8055, 0.5]], "relaxed_in": "r²SCAN", "starting_structure": "a calculated one from the Open Quantum Materials Database"}, "values": {"conductivity_W_per_m_K": 4.4, "conductivity_by_axis_W_per_m_K": {"a": 3.5, "b": 3.3, "c": 6.5}, "isotopically_pure_conductivity_W_per_m_K": 4.4, "conductivity_in_100_nm_grains_W_per_m_K": 3.7, "lattice_thermal_diffusivity_mm2_per_s": 1.5, "isochoric_heat_capacity_MJ_per_m3_K": 2.95, "heat_carriers": {"median_free_path_nm": 11, "median_speed_km_per_s": 3.8, "median_lifetime_ps": 2.4, "percent_of_heat_capacity_that_carries_half_the_heat": 1.1}, "frequency_below_which_heat_is_carried_cm-1": {"50%": 93, "90%": 278}, "percent_of_heat_by_frequency_cm-1": {"0 to 50": 18, "50 to 100": 35, "100 to 150": 15, "150 to 200": 10, "200 to 250": 9, "250 to 300": 3, "300 to 350": 3, "350 to 400": 2, "over 400": 4}, "percent_of_heat_by_branch": {"1": 14, "2": 23, "3": 19, "4": 5, "5": 7, "6": 3, "7 to 42": 30}, "modes_that_carry_the_most_heat": [{"branch": 3, "at": "q = (0, 0, 1/13)", "equivalent_wavevectors": 2, "frequency_cm-1": 65, "speed_km_per_s": 8.2, "lifetime_ps": 12, "percent_of_heat": 3.4}, {"branch": 3, "at": "q = (1/9, 0, 0)", "equivalent_wavevectors": 2, "frequency_cm-1": 50, "speed_km_per_s": 7.7, "lifetime_ps": 14, "percent_of_heat": 2.8}, {"branch": 2, "at": "q = (1/9, 0, 1/13)", "equivalent_wavevectors": 4, "frequency_cm-1": 50, "speed_km_per_s": 5.0, "lifetime_ps": 16, "percent_of_heat": 2.7}, {"branch": 2, "at": "q = (0, 1/5, 0)", "equivalent_wavevectors": 2, "frequency_cm-1": 31, "speed_km_per_s": 4.5, "lifetime_ps": 32, "percent_of_heat": 2.3}, {"branch": 2, "at": "q = (1/9, 1/5, 1/13)", "equivalent_wavevectors": 8, "frequency_cm-1": 58, "speed_km_per_s": 4.7, "lifetime_ps": 9.0, "percent_of_heat": 2.3}, {"branch": 3, "at": "q = (0, 1/5, 0)", "equivalent_wavevectors": 2, "frequency_cm-1": 44, "speed_km_per_s": 6.4, "lifetime_ps": 15, "percent_of_heat": 2.1}, {"branch": 2, "at": "q = (0, 1/5, 1/13)", "equivalent_wavevectors": 4, "frequency_cm-1": 42, "speed_km_per_s": 4.0, "lifetime_ps": 20, "percent_of_heat": 2.1}, {"branch": 1, "at": "q = (1/9, 1/5, 0)", "equivalent_wavevectors": 4, "frequency_cm-1": 37, "speed_km_per_s": 3.8, "lifetime_ps": 24, "percent_of_heat": 2.1}], "heat_capacity_weighted_anharmonic_linewidth_percent_of_frequency": 4.7, "cubic_forces_at_classical_thermal_displacements_percent_of_harmonic": 22, "four_phonon_percent_of_heat_carrying_phonons_scattering": 11, "tunnelling_percent_of_conductivity": 15}, "ground_state": {"method": "r²SCAN", "program": "dft", "energy_above_hull_meV_per_atom": 0, "magnetic_order": "none"}, "notes_on_the_results": {"notes": ["The conductivity would be 12% higher without four-phonon scattering, and unchanged in the relaxation-time approximation.", "Our own correction for the longest sound waves, which phono3py's mesh samples poorly, gives 11% of the conductivity.", "At 600 K its phonons are strongly damped. Heat then also shifts their frequencies, which is left out, and can change the value by a third or more.", "A separate calculation of its harmonic spectrum, by frozen waves, found no imaginary mode at its own wavevectors.", "The remaining notes are on the crystal's structure and ground state.", "Learned potentials relaxed some other structures of this formula and put them higher, and DFT didn't calculate them, so one may still be lower."]}, "run_times": {"this_property": ["Drawing of randomly displaced supercells: 2 s on 4 vCPUs (Intel Xeon).", "r²SCAN single point, 26 runs: from 9 s (70 atoms, 2 k-points) to 24 s (42 atoms, 8 k-points) on 4 vCPUs (AMD EPYC), summing to 7.4 min.", "r²SCAN single point, 78 runs: from 5 s (70 atoms, 4 k-points) to 22 s (70 atoms, 12 k-points) on 16 vCPUs, summing to 15 min.", "r²SCAN DFPT permittivity and Born charges with their ground state (14 atoms, 60 k-points, further k-points of its own for the field's response): 9 s on 16 vCPUs (AMD EPYC).", "phono3py and FourPhonon, phonon Boltzmann transport with three-phonon scattering and randomly sampled four-phonon processes, after a fit of force constants to given forces (14 atoms, 585 three-phonon q-points): 3.9 min on 16 vCPUs (AMD EPYC).", "Together these used 5.6 vCPU-hours."]}}